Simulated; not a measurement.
{"formula": "Ba8Sr3CaW4O24", "space_group": "P-1", "property": "elastic stiffness", "method": {"name": "r²SCAN, from the stresses under small strains with the atoms relaxed, at 0 K", "program": "dft", "known_error": "In our tests of r²SCAN on semiconductors and insulators without moments, the bulk modulus was typically 6% from the measured one (167 crystals), and the shear modulus 4%, mostly too high (57)."}, "notes": ["The values leave out spin–orbit coupling.", "The remaining notes are on the crystal's structure and ground state.", "In a wide-gap oxide of Ti, V, Nb, Ta, Mo or W, the gap in r²SCAN is typically 0 to 15% below the measured edge of absorption, by our tests."], "caution": "Some of these results are doubtful; see the notes after them.", "structure": {"cell": {"a": 6, "b": 10.43, "c": 10.547, "alpha": 81.01, "beta": 73.25, "gamma": 90.01}, "sites": [["Ba", "2i", 0.0595, 0.6825, 0.8781], ["Ba", "2i", 0.187, 0.0621, 0.6302], ["Ba", "2i", 0.3183, 0.4381, 0.3659], ["Ba", "2i", 0.44, 0.8069, 0.1274], ["Sr", "1a", 0, 0, 0], ["Sr", "2i", 0.2489, 0.7508, 0.501], ["Ca", "1e", 0.5, 0.5, 0], ["W", "2i", 0.1209, 0.3778, 0.7518], ["W", "2i", 0.3769, 0.1275, 0.2473], ["O", "2i", 0.0905, 0.6714, 0.34], ["O", "2i", 0.1341, 0.1755, 0.3942], ["O", "2i", 0.1045, 0.2021, 0.8454], ["O", "2i", 0.1403, 0.553, 0.6604], ["O", "2i", 0.1475, 0.5799, 0.1089], ["O", "2i", 0.1466, 0.0821, 0.1654], ["O", "2i", 0.3258, 0.427, 0.8514], ["O", "2i", 0.3791, 0.9221, 0.8969], ["O", "2i", 0.3551, 0.9519, 0.3435], ["O", "2i", 0.403, 0.3034, 0.149], ["O", "2i", 0.3824, 0.3376, 0.6114], ["O", "2i", 0.3963, 0.827, 0.6678]], "relaxed_in": "r²SCAN", "starting_structure": "a calculated one from the Materials Project"}, "values": {"bulk_modulus_GPa": null, "shear_modulus_GPa": null, "young_modulus_GPa": null, "poisson_ratio": null, "elastically_stable": null, "elastic_constants_GPa": null, "density_g_per_cm3": 6.71}, "ground_state": {"method": "r²SCAN", "program": "dft", "energy_above_hull_meV_per_atom": 3, "magnetic_order": "none"}, "notes_on_the_results": {"notes": ["A strain of about 1% moves atoms by up to 0.21 Å, too far for the stresses to be taken as linear in it, so there are no reliable elastic constants. The crystal is very soft along that motion, or unstable. Atoms of the site O4, counting that element's sites in the structure's order, move furthest, one of them roughly along a, under the strain ε₆ = −1.5% (x along a and y in the plane of a and b).", "A linear fit to the stresses all the same gives, in GPa, C₁₁ = 165, C₁₂ = 90.7, C₁₃ = 81.1, C₂₂ = 165, C₂₃ = 94.9, C₃₃ = 171, C₄₄ = 37.8, C₅₅ = 54.0, C₆₆ = 36.3, C₁₄ = 4.2, C₁₅ = −2.9, C₁₆ = −19.2, C₂₄ = −7.8, C₂₅ = 6.6, C₂₆ = 19.0, C₃₄ = −17.7, C₃₅ = 3.9, C₃₆ = −4.7, C₄₅ = −13.4, C₄₆ = 1.5, C₅₆ = 13.7 (atoms relaxed under strains of about 1%, x along a and y in the plane of a and b). Hill's mean of those gives a bulk modulus of 114 GPa and a shear modulus of 35.5 GPa. These numbers may be far off, and don't count as results."]}, "run_times": {"this_property": ["r²SCAN relaxation in a fixed cell for the elastic constants, 12 runs (40 atoms, 40 k-points): from 36 s (5 steps) to 2.3 min (6 steps) on 16 vCPUs, summing to 13 min."]}}